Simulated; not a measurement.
{"formula": "Hf2Zr2C3", "space_group": "C2/m", "property": "relaxed structure and formation energy", "method": {"name": "r²SCAN", "program": "dft", "known_error": "On alloys and other crystals with few anions or none in our tests, it missed measured formation enthalpies by 0.05 eV per atom and volumes by 1.5% on average. Its competing phases and elements may have used any of our builds. Put on one zero, their energies agreed within 0.13 meV per atom in nine of ten, but about one magnetic run in fifty ended in another state."}, "notes": ["A learned potential took the relaxation's first steps, and DFT finished it. No distortion of lower symmetry was looked for, except any that an order of spins or orbitals brings, so the crystal may be unstable against one.", "The values with spin–orbit coupling rest on a further run, with no atom moved. All the others leave it out.", "The hull is built from a list of measured and predicted phases of these elements, in the same method. Most of those were relaxed by a learned potential and then loosely by DFT, which in a few left the potential's cell as it was.", "In our tests the cohesive energies of 22 transition metals missed by 0.4 eV per atom on average, and a compound carries its elements' errors in proportion.", "The states at the Fermi level are averaged over about 0.1 eV.", "A label such as C1 counts that element's sites, in the structure's order.", "The formation energy is relative to hcp Hf, ω-Zr (lower in r²SCAN than its usual form) and graphite."], "values": {"formation_energy_eV_per_atom": -0.948, "energy_above_hull_meV_per_atom": 18, "cohesive_energy_eV_per_atom": 7.65, "band_gap_eV": 0.0, "states_at_fermi_level_per_eV_per_atom": 0.3, "unenhanced_sommerfeld_coefficient_mJ_per_K2_per_mol_of_atoms": 0.71, "density_g_per_cm3": 9.32, "volume_Å3_per_atom": 14.65, "magnetic_order": "none", "formation_energy_with_spin_orbit_eV_per_atom": -0.949, "band_gap_with_spin_orbit_eV": 0.0, "states_at_fermi_level_with_spin_orbit_per_eV_per_atom": 0.3, "dimensions_of_bonding": 3, "is_polar": false, "nearest_neighbours_Å": {"Hf–C": 2.23, "Zr–C": 2.3}, "neighbours": {"Hf": "4 C (2 at 2.23, 1 at 2.30 and 1 at 2.31 Å), 5 Hf (2 at 3.18, 2 at 3.33 and 1 at 3.59 Å) and 7 Zr at 3.20 to 3.42 Å", "Zr": "5 C (1 at 2.30, 2 at 2.33 and 2 at 2.41 Å), 7 Hf at 3.20 to 3.42 Å and 5 Zr (1 at 3.26, 2 at 3.29 and 2 at 3.33 Å)", "C1": "2 Hf at 2.31 Å and 4 Zr at 2.33 Å", "C2": "3 Hf (2 at 2.23 and 1 at 2.30 Å) and 3 Zr (1 at 2.30 and 2 at 2.41 Å)"}, "lowest_mixture_of_other_formulas": [{"formula": "Hf6C5", "space_group": "C2/m", "share_of_atoms": 0.524, "formation_energy_eV_per_atom": -1.04, "structure_is_from": "Alexandria"}, {"formula": "Zr3C2", "space_group": "Fddd", "share_of_atoms": 0.476, "formation_energy_eV_per_atom": -0.885, "structure_is_from": "OQMD"}], "energy_above_that_mixture_meV_per_atom": 18}, "structure": {"cell": {"a": 10.983, "b": 3.335, "c": 5.704, "beta": 100.93}, "sites": [["Hf", "4i", 0.1347, 0, 0.3637], ["Zr", "4i", 0.3759, 0, 0.118], ["C", "2a", 0, 0, 0], ["C", "4i", 0.2521, 0, 0.7438]], "relaxed_in": "r²SCAN", "before_relaxation": {"source": "a calculated one from the Alexandria database", "space_group": "C2/m", "cell": {"a": 11.013, "b": 3.343, "c": 5.718, "beta": 100.84}, "sites": [["Hf", "4i", 0.1345, 0, 0.3641], ["Zr", "4i", 0.3758, 0, 0.1178], ["C", "2a", 0, 0, 0], ["C", "4i", 0.2524, 0, 0.7432]]}}, "notes_on_the_results": {"notes": ["Through its 4 C, Hf shares edges with 2 Hf and 3 Zr, and corners with 3 Hf (Hf–C–Hf 97 to 180°) and 7 Zr. Through its 5 C, Zr shares edges with 3 Hf and 5 Zr, and corners with 7 Hf and 2 Zr (Zr–C–Zr 180°).", "No lower state came from starting with parallel spins."]}, "run_times": {"relaxation_and_ground_state": ["The learned potential PET-MAD, first guess at the structure, which DFT may not use (7 atoms): 12 s on 4 vCPUs (AMD EPYC).", "r²SCAN single point, 4 runs (7 atoms): from 11 s (96 k-points, spin-polarised) to 20 s (324 k-points, spin-polarised, light settings) on 4 vCPUs (AMD EPYC), summing to 60 s.", "r²SCAN single point (7 atoms, 972 k-points): 11 s on 16 vCPUs (AMD EPYC).", "r²SCAN relaxation (7 atoms, 432 k-points, 5 steps): 11 s on 16 vCPUs (AMD EPYC).", "r²SCAN single point with band energies (7 atoms, 432 k-points, bands at 551 k-points): 13 s on 16 vCPUs (AMD EPYC).", "r²SCAN single point with density of states (7 atoms, 225 k-points, 1,800-point k-mesh for the density of states): 8 s on 16 vCPUs (AMD EPYC).", "r²SCAN+SOC single point with density of states (7 atoms, 225 k-points, 1,800-point k-mesh for the density of states): 44 s on 16 vCPUs (AMD EPYC).", "Together these used 28 vCPU-minutes."]}}